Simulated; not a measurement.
{"formula": "Na2O", "space_group": "Fm-3m", "property": "relaxed structure and ground state", "method": {"name": "LAK", "program": "VASP 6.6.1", "in_general": "The crystal is relaxed with density functional theory in VASP, a plane-wave PAW code, using LAK, a meta-GGA functional, with spin. DFT starts from a learned potential's guess (PET-MAD or PET-OMat) where that lies near the starting structure, and from the starting structure too where the guess goes far. A few collinear magnetic orders are tried wherever a moment survives, and the relaxation keeps the starting symmetry unless such an order lowers it. All this is at 0 K, for perfectly ordered crystals, without zero-point energy, spin–orbit coupling, a Hubbard U or long-range dispersion forces. VASP gives the energies, forces and stresses, and our own optimiser moves the atoms and the cell, with the stress corrected for the finite cutoff."}, "structure": {"cell": {"a": 5.472}, "sites": [["Na", "8c", 0.25, 0.25, 0.25], ["O", "4a", 0, 0, 0]], "relaxed_in": "LAK", "starting_structure": "a measured one from the Crystallography Open Database", "before_relaxation": {"space_group": "Fm-3m", "cell": {"a": 5.55}, "sites": [["Na", "8c", 0.25, 0.25, 0.25], ["O", "4a", 0, 0, 0]]}}, "values": {"volume_Å3_per_atom": 13.65, "density_g_per_cm3": 2.51, "formation_energy_eV_per_atom": -1.418, "band_gap_eV": 2.78, "least_direct_gap_eV": 2.79, "magnetic_order": "none"}, "measured": ["Measured at an unlisted temperature: a = 5.550 Å (Zintl et al., Zeitschrift für Elektrochemie und angewandte physikalische Chemie 40, 588, 1934; COD 1010876). Cells that old were often given in kX units, and so may be 0.2% too short. The relaxed volume is 4.2% smaller."], "notes_on_the_results": {"notes": ["Relaxed Na₂O: space group Fm-3m, 3 atoms in the primitive cell, 13.65 Å³ per atom, 2.51 g/cm³", "Neighbours: Na has 4 O at 2.37 Å [NaO₄ tetrahedron]. O has 8 Na at 2.37 Å [ONa₈ cube]. The shortest Na–Na distance is 2.74 Å.", "Formation energy: −1.418 eV per atom, from bcc Na (space group Im-3m) and O₂ molecules.", "Magnetism: no moments survive from a start with parallel spins.", "Band gap (LAK): 2.78 eV, indirect, from a point near k = (0.3, 0.3, 0) to Γ. The least direct gap is 2.79 eV, at Γ. Here k is in the reciprocal axes of the conventional cell."]}, "run_times": {"this_calculation": ["VASP, LAK single point, 2 runs (3 atoms): 35 s (8×8×8 k-mesh) and 43 s (5×5×5 k-mesh, spin-polarised, light settings) on 4 vCPUs (AMD EPYC).", "The learned potential PET-OMat, finite-difference Hessian to precondition DFT's relaxation (3 atoms): 12 s on 4 vCPUs (AMD EPYC).", "VASP, LAK relaxation (3 atoms, 5×5×5 k-mesh, 3 steps): 75 s on 4 vCPUs (AMD EPYC).", "VASP, LAK single point with band energies (3 atoms, 6×6×6 k-mesh, bands at 89 k-points): 90 s on 4 vCPUs (AMD EPYC).", "Together these used 17 vCPU-minutes."]}}